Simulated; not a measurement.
{"formula": "YScIrO6", "space_group": "P-31c", "property": "magnetic ground state among collinear orders", "method": {"name": "r²SCAN", "program": "dft", "known_error": "On insulators without a U in our tests, it told rightly whether a magnet has a net moment or is an antiferromagnet in 124 of 135, missed measured ordered moments by 0.4 μB on average, and gave an order to 9 of 22 that really have none. Its competing phases and elements may have used one too. Put on one zero, their energies agreed within 0.13 meV per atom in nine of ten, but about one magnetic run in fifty ended in another state."}, "notes": ["The moments are spins alone, and a site's is that within a sphere whose radius is about 0.4 of its atom's shortest bond. That holds only a third to three quarters of a 4d or 5d ion's spin.", "The values with spin–orbit coupling rest on a further run, with no atom moved and the spins started along c. All the others leave it out.", "With spin–orbit coupling a gap in r²SCAN is usually too narrow, so it needn't be nearer the real one than the gap without.", "The magnetic orders were compared without spin–orbit coupling, which is strong on Ir, and can change which is lowest."], "caution": "Some of these results are doubtful; see the notes after them.", "values": {"magnetic_order": "antiferromagnetic", "net_moment_μB_per_formula_unit": 0.0, "site_moments_μB": {"Ir": [1.13, -1.13], "O": [0.17, -0.17]}, "with_spin_orbit": {"sizes_of_spin_moments_μB": {"Ir": 1.06, "O": 0.16}}, "without_it_on_the_same_k_points": {"sizes_of_spin_moments_μB": {"Ir": 1.13, "O": 0.17}}, "list_of_orders": [{"order": "the ground state's order (spins opposed in 2/3 of the Ir–Ir pairs at 5.24 Å and 2/3 at 5.69 Å)", "energy_meV_per_magnetic_atom": -45}, {"order": "spins opposed in 2/3 of the Ir–Ir pairs at 5.24 Å and half at 5.69 Å", "energy_meV_per_magnetic_atom": -43}, {"order": "spins opposed in 2/3 of the Ir–Ir pairs at 5.24 Å and 1/3 at 5.69 Å", "energy_meV_per_magnetic_atom": -42}, {"order": "spins opposed in none of the Ir–Ir pairs at 5.24 Å and all at 5.69 Å", "energy_meV_per_magnetic_atom": -28}, {"order": "parallel spins", "energy_meV_per_magnetic_atom": 0}]}, "structure": {"cell": {"a": 5.24, "c": 9.632}, "sites": [["Y", "2b", 0, 0, 0], ["Sc", "2c", "1/3", "2/3", 0.25], ["Ir", "2d", "2/3", "1/3", 0.25], ["O", "12i", 0.0241, 0.3661, 0.638]], "relaxed_in": "r²SCAN", "starting_structure": "a calculated one from the Alexandria database"}, "ground_state": {"method": "r²SCAN", "program": "dft", "energy_above_hull_meV_per_atom": 29}, "notes_on_the_results": {"notes": ["By their coarse meshes of k-points, the list's energies can be several meV off.", "The magnetic order is undecided, since the states that were compared may fill their orbitals differently. The values are for the one that ends lowest. Spins are opposed in 2/3 of the Ir–Ir pairs at 5.24 Å and in 2/3 at 5.69 Å. The spins form alternating (110) layers, 2.6 Å apart.", "This is the lowest state found from seven collinear starts. The list's distances and energies, per Ir, are from rougher runs with fewer k-points, on the structure relaxed from parallel spins. With the two compared states relaxed and with the full k-points, this state lies 45 meV per Ir below parallel spins. The list leaves out further states, from −14.2 up.", "This order drops a symmetry axis through the Ir ions, whose partly filled d level can then take a filling of its orbitals that parallel spins may have missed. So its difference from parallel spins may not be a coupling of the spins, and the order is in doubt.", "The ground state's band edges weren't searched for again with spin–orbit coupling, so its gap with that may be too wide.", "Without a U, the gap in r²SCAN of a compound with moments on an open d shell can be several times too narrow."]}}